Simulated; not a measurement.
{"formula": "MgCr2O6", "space_group": "Amm2", "property": "relaxed structure and formation energy", "method": {"name": "r²SCAN+U (U = 1 eV on Cr)", "program": "dft", "known_error": "On oxides and halides with a U in our tests, it missed measured formation enthalpies by 0.03 eV per atom and volumes by 1% on average. Its competing phases and elements may have used one too. Put on one zero, their energies agreed within 0.13 meV per atom in nine of ten, but about one magnetic run in fifty ended in another state."}, "notes": ["A learned potential took the relaxation's first steps, and DFT finished it. No distortion of lower symmetry was looked for, except any that an order of spins or orbitals brings, so the crystal may be unstable against one.", "The hull is built from a list of measured and predicted phases of these elements, in the same method. Most of those were relaxed by a learned potential and then loosely by DFT, which in a few left the potential's cell as it was.", "The energies of the metals with a U, and of O₂, F₂ and Cl₂, each have a shift that is fitted to measured formation enthalpies.", "A label such as Cr1 counts that element's sites, in the structure's order.", "The formation energy is relative to hcp Mg, Cr's fitted energy and O₂'s fitted energy.", "In our tests on oxides, the gap in r²SCAN with a U missed measured ones by 0.5 eV on average, and was about as often too wide as too narrow.", "r²SCAN+U can choose the wrong magnetic order, or give one to a crystal that really has none."], "caution": "Some of these results are doubtful; see the notes after them.", "values": {"formation_energy_eV_per_atom": -2.079, "energy_above_hull_meV_per_atom": 84, "band_gap_eV": 2.35, "gap_is_direct": false, "least_direct_gap_eV": 2.36, "density_g_per_cm3": 2.84, "volume_Å3_per_atom": 14.55, "magnetic_order": "ferromagnetic", "kind_of_order_is_decided_in_this_method": false, "net_moment_μB_per_formula_unit": 2.0, "dimensions_of_bonding": 3, "is_polar": true, "nearest_neighbours_Å": {"Cr–O": 1.55, "Mg–O": 1.99}, "neighbours": {"Mg": "5 O (1 at 1.99 and 4 at 2.03 Å) [MgO₅ square pyramid]", "Cr1": "5 O (1 at 1.61 and 4 at 1.83 Å) [CrO₅ square pyramid]", "Cr2": "5 O (1 at 1.55 and 4 at 1.86 Å) [CrO₅ square pyramid]", "O1": "1 Cr at 1.61 Å and 1 Mg at 1.99 Å", "O2": "1 Cr at 1.55 Å", "O3": "2 Cr at 1.83 and 1.86 Å and 1 Mg at 2.03 Å"}, "shortest_distances_of_other_pairs_Å": {"Cr–Cr": 2.83, "Mg–Cr": 2.95}, "lowest_mixture_of_other_formulas": [{"formula": "MgCrO4", "space_group": "Cmcm", "share_of_atoms": 0.667, "formation_energy_eV_per_atom": -2.205, "structure_is_from": "the Materials Project"}, {"formula": "CrO2", "space_group": "P4_2/mnm", "share_of_atoms": 0.333, "formation_energy_eV_per_atom": -2.077, "structure_is_from": "the Materials Project"}], "energy_above_that_mixture_meV_per_atom": 84}, "structure": {"cell": {"a": 5.06, "b": 5.399, "c": 9.589}, "sites": [["Mg", "2a", 0, 0, 0], ["Cr", "2a", 0, 0, 0.3749], ["Cr", "2b", 0.5, 0, 0.5066], ["O", "2a", 0, 0, 0.2071], ["O", "2b", 0.5, 0, 0.668], ["O", "8f", 0.2429, 0.2186, 0.4438]], "relaxed_in": "r²SCAN+U (U = 1 eV on Cr)", "before_relaxation": {"source": "a calculated one from the Alexandria database", "space_group": "Amm2", "cell": {"a": 5.145, "b": 5.471, "c": 9.776}, "sites": [["Mg", "2a", 0, 0, 0], ["Cr", "2a", 0, 0, 0.3735], ["Cr", "2b", 0.5, 0, 0.5034], ["O", "2a", 0, 0, 0.2053], ["O", "2b", 0.5, 0, 0.6654], ["O", "8f", 0.2421, 0.2197, 0.4422]]}}, "notes_on_the_results": {"notes": ["Another state ties with parallel spins, which are shown by convention.", "Through its 5 O, Mg shares edges with 2 Cr, and corners with 5 Cr. Through its 5 O, Cr1 shares edges with 2 Mg and 2 Cr, and a corner with 1 Mg. Through its 5 O, Cr2 shares edges with 2 Cr, and corners with 4 Mg.", "Another structure of this formula, one built by analogy with a form of MgV₂O₆, in space group C2/m, lies 39 meV per atom above the crystal.", "The relaxed crystal is itself among the listed phases, one from Alexandria.", "The magnetic order is undecided, since the lowest states are too close to rank with confidence.", "The gap depends on the order: in r²SCAN+U and on the same k-points, another state, with opposed spins and no net moment, has a gap that is 0.15 eV wider.", "Occupations of the d shells' natural orbitals, out of 1 for each spin, with U = 1 eV on Cr: Cr1, majority 0.97, 0.49, 0.44, 0.43, 0.39 and minority 0.37, 0.36 × 2, 0.34, 0.13; Cr2, majority 0.96, 0.47, 0.46, 0.43, 0.38 and minority 0.39, 0.36, 0.34 × 2, 0.14.", "The electrons with a U may settle in several states, and this is the lowest that a search found in this cell.", "The band gap is indirect, from a point near k = (0.19, 0.5, 0) to a point near k = (0, 0.55, 0). At their nearest, the two edges' k-points lie 0.24 Å⁻¹ apart. Both edges of the gap belong to the majority spin. The least direct gap within one spin lies at a point near k = (0, 0.55, 0). Here k is in the reciprocal axes of the conventional cell."]}, "run_times": {"relaxation_and_ground_state": ["The learned potential PET-OMat, first guess at the structure, which DFT may not use (9 atoms): 9 s on 4 vCPUs (Intel Xeon).", "r²SCAN+U single point, 17 runs: from 6 s (9 atoms, 48 k-points, spin-polarised, light settings) to 31 s (9 atoms, 336 k-points, spin-polarised) on 4 vCPUs (AMD EPYC), summing to 3.9 min.", "r²SCAN+U single point, 5 runs (spin-polarised): from 8 s (18 atoms, 72 k-points, light settings) to 28 s (36 atoms, 48 k-points, light settings) on 16 vCPUs (AMD EPYC), summing to 77 s.", "r²SCAN+U search for the lowest filling of the orbitals, 2 runs (9 atoms, 3×3×3 k-mesh, spin-polarised, light settings): 8 to 17 s each on 4 vCPUs (AMD EPYC).", "r²SCAN+U relaxation (9 atoms, 72 k-points, spin-polarised, 6 steps): 20 s on 4 vCPUs (AMD EPYC).", "r²SCAN+U single point with band energies (9 atoms, 336 k-points, bands at 102 k-points, spin-polarised): 17 s on 16 vCPUs (AMD EPYC).", "r²SCAN+U single point with band energies (9 atoms, 336 k-points, bands at 22 k-points, spin-polarised): 23 s on 4 vCPUs (AMD EPYC).", "Together these used 46 vCPU-minutes."]}}